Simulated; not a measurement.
{"formula": "Ti3V", "space_group": "Fm-3m", "property": "relaxed structure and formation energy", "method": {"name": "r²SCAN", "program": "dft", "known_error": "On magnetic metals in our tests, it missed measured formation enthalpies by 0.08 eV per atom and volumes by 2% on average. Its competing phases and elements may have used any of our builds. Put on one zero, their energies agreed within 0.13 meV per atom in nine of ten, but about one magnetic run in fifty ended in another state."}, "notes": ["A learned potential took the relaxation's first steps, and DFT finished it. No distortion of lower symmetry was looked for, except any that an order of spins or orbitals brings, so the crystal may be unstable against one.", "The hull is built from a list of measured and predicted phases of these elements, in the same method. Most of those were relaxed by a learned potential and then loosely by DFT, which in a few left the potential's cell as it was.", "In our tests the cohesive energies of 22 transition metals missed by 0.4 eV per atom on average, and a compound carries its elements' errors in proportion.", "The states at the Fermi level are averaged over about 0.1 eV.", "A label such as Ti1 counts that element's sites, in the structure's order.", "The formation energy is relative to ω-Ti (lower in r²SCAN than its usual form) and bcc V.", "Our list of phases has no other structure of this formula, so none was compared.", "r²SCAN can give a metal moments that are too large, or that the real one lacks, and can choose the wrong order."], "structure": {"cell": {"a": 6.462}, "sites": [["Ti", "4a", 0, 0, 0], ["Ti", "8c", 0.25, 0.25, 0.25], ["V", "4b", 0.5, 0.5, 0.5]], "relaxed_in": "r²SCAN", "before_relaxation": {"source": "a calculated one from the Open Quantum Materials Database", "space_group": "Pmmn", "origin_choice": 2, "cell": {"a": 4.214, "b": 6.483, "c": 4.692}, "sites": [["Ti", "2a", 0.25, 0.25, 0.1805], ["Ti", "4e", 0.25, 0.0055, 0.7057], ["V", "2b", 0.25, 0.75, 0.2052]]}}, "values": {"formation_energy_eV_per_atom": -0.012, "energy_above_hull_meV_per_atom": 0, "cohesive_energy_eV_per_atom": 4.69, "band_gap_eV": 0.0, "states_at_fermi_level_per_eV_per_atom": 0.9, "unenhanced_sommerfeld_coefficient_mJ_per_K2_per_mol_of_atoms": 2.12, "density_g_per_cm3": 4.79, "volume_Å3_per_atom": 16.87, "magnetic_order": "ferrimagnetic", "kind_of_order_is_decided_in_this_method": true, "net_moment_μB_per_formula_unit": 0.26, "dimensions_of_bonding": 3, "is_polar": false, "nearest_neighbours_Å": {"Ti–Ti": 2.8, "Ti–V": 2.8}, "neighbours": {"Ti1": "8 Ti at 2.80 Å and 6 V at 3.23 Å", "Ti2": "10 Ti (4 at 2.80 and 6 at 3.23 Å) and 4 V at 2.80 Å", "V": "14 Ti (8 at 2.80 and 6 at 3.23 Å)"}, "lowest_mixture_of_other_formulas": [{"formula": "Ti", "share_of_atoms": 0.625}, {"formula": "TiV2", "space_group": "I4/mmm", "share_of_atoms": 0.375, "formation_energy_eV_per_atom": -0.016, "structure_is_from": "Alexandria"}], "energy_above_that_mixture_meV_per_atom": -6}, "notes_on_the_results": {"notes": ["The crystal's relaxation began in space group Pmmn with 8 atoms in the primitive cell, and ended within 0.03 Å of the higher symmetry of space group Fm-3m."]}, "run_times": {"relaxation_and_ground_state": ["The learned potential PET-OMat, first guess at the structure, which DFT may not use (8 atoms): 8 s on 4 vCPUs (Intel Xeon).", "r²SCAN single point, 7 runs (8 atoms, spin-polarised): from 24 s to 98 s (both of those: 350 k-points, light settings) on 4 vCPUs, summing to 6.2 min.", "r²SCAN single point, 2 runs (16 atoms, spin-polarised, light settings): 25 s (196 k-points) and 56 s (180 k-points) on 16 vCPUs.", "r²SCAN relaxation, 4 runs (spin-polarised): from 59 s (8 atoms, 280 k-points, 8 steps) to 94 s (16 atoms, 128 k-points, 6 steps) on 4 vCPUs, summing to 4.8 min.", "r²SCAN relaxation, 3 runs (spin-polarised): from 18 s (8 atoms, 640 k-points, 5 steps) to 97 s (16 atoms, 324 k-points, 5 steps) on 16 vCPUs, summing to 2.5 min.", "r²SCAN relaxation (8 atoms, 720 k-points, spin-polarised, 7 steps): 5 s on one H100 GPU.", "r²SCAN single point, 14 runs: from 10 s (8 atoms, 336 k-points, spin-polarised, light settings) to 2.3 min (8 atoms, 720 k-points, spin-polarised) on 4 vCPUs, summing to 7.9 min.", "r²SCAN single point, 6 runs (16 atoms, spin-polarised, light settings): from 8 s to 16 s (both of those: 180 k-points) on 16 vCPUs (AMD EPYC), summing to 81 s.", "r²SCAN single point with band energies (4 atoms, 15×15×15 k-mesh, bands at 437 k-points, spin-polarised): 32 s on 4 vCPUs (Intel Xeon 6975P-C).", "Together these used 2.7 vCPU-hours and 5 s of an H100."]}}